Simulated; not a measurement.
{"material": "amorphous Ta₁O₁.₈₂N₀.₄₅ on Ge", "family": "amorphous insulators on silicon, germanium and other cubic channels", "design": {"channel": "Ge", "host": "Ta", "guest": null, "share": 0.3, "nitrogen": 0.2}, "what": "one periodic stack of amorphous Ta₁O₁.₈₂N₀.₄₅ and Ge(001), with two interfaces", "formula": "Ta38Ge88N20O81", "method": "A stack is periodic, with two abrupt interfaces on Ge(001), and has no native oxide, interlayer, hydrogen or fixed charge. The insulator has just enough extra anions to take the electrons of the faces' cut bonds. The insulator was melted and quenched between the faces by the learned potential PET-MAD, with every mass set to 25 u, under restraints that keep the channel whole, its back bonds free of anions, the anions apart and the film unpolarised. Then r²SCAN relaxed it for up to about eight steps at one k-point, with the channel's inner planes held, and lined up the two sides by the potentials at their atoms. The insulator's edges are medians over 6 cells of the glass alone, which PET-MAD quenched and r²SCAN relaxed. They are from PBE0 with 1/ε∞ of exact exchange, in one snapshot of PET-MAD's zero-point and 300 K vibrations. The channel's edges are HSE06's at r²SCAN's lattice, with the valence edge raised as spin–orbit coupling raises r²SCAN's. The code is our DFT code, but for the channel's lattice and spin–orbit shift and the glass's ε∞, which are VASP's.", "check_against_measurements": {"summary": "This method failed its check, against internal photoemission from one group on 12 channels and photoemission from seven groups on silicon. Between channels, a change in the insulator's conduction edge over the channel's valence edge was 0.68 eV off (root mean square), where 0.5 was allowed and predicting no change gives 0.70. A change of insulator was 0.69 eV off for electrons, against 0.64, and 0.87 for holes, against 0.92. Without silica, both were about twice as far off as predicting no change. Against internal photoemission, the conduction edges of insulators other than silica lay 0.5 eV too low on silicon, on average, and 0.5 eV too high on germanium. Barriers for holes were 0.7 eV too high on average, and Al₂O₃'s and HfO₂'s on silicon 0.9 to 2.3 eV too high. Nine of the alloy channels weren't compared, SiGe among them. The channel's gap, which the barrier for electrons subtracts, is unchecked, as are the density, the permittivity and the bonds.", "properties": {}}, "caveats": ["The potential feels no long-range field, and it sets where the ions near the interface end up, and so the interface's dipole. Melting eight pairs again in r²SCAN moved their mean barriers by up to 0.7 eV, and the standard errors leave that out.", "A stack has a gap if r²SCAN gives it over 0.3 eV at its one k-point. The others are averaged in, and the mean is unsound if they are the majority.", "By our own rule, a cell is partly crystallised if its cations' strongest Bragg peak is over half a perfect crystal's. Glassy ones have 0.15 to 0.4 of it, and some lie between.", "The hybrid's gaps of these glasses can miss those of real films by about 2 eV either way. Silica's is 9.9 eV against a measured 8.9 (Afanas'ev and Stesmans, 2000)."], "this_stack": {"electron_barrier_ev": 1.233, "hole_barrier_ev": 2.327, "r2scan_gap_at_one_k_point_ev": 0.663}, "mean_of_all_stacks": {"electron_barrier_ev": 1.227, "hole_barrier_ev": 2.331, "percent_with_a_gap": 100.0}, "partly_crystallised": false, "strongest_bragg_peak_of_the_cations": 0.258, "mean_atom_of_the_channel_faces": {"bonds_to_insulator_anions": 2.062, "bonds_to_insulator_cations": 0.125, "bonds_along_the_face": 0.0, "share_with_under_four_bonds": 0.0}, "largest_force_left_ev_angstrom": 0.221, "quench_ps": 14.1, "structure_from_learned_potential": {"lattice_angstrom": [[11.361, 0.0, 0.0], [0.0, 11.361, 0.0], [0.0, 0.0, 33.019]], "sites_fractional": [["Ge", 0.0472, 0.0415, 0.4414], ["Ge", 0.2408, 0.282, 0.4307], ["Ge", 0.9743, 0.4739, 0.4294], ["Ge", 0.2685, 0.7574, 0.4377], ["Ge", 0.4489, 0.9692, 0.431], ["Ge", 0.7441, 0.2622, 0.4305], ["Ge", 0.5352, 0.5208, 0.4169], ["Ge", 0.7243, 0.7316, 0.4251], ["Ge", 0.1143, 0.3783, 0.3828], ["Ge", 0.3671, 0.136, 0.3902], ["Ge", 0.1298, 0.8774, 0.3949], ["Ge", 0.3695, 0.6275, 0.3875], ["Ge", 0.6337, 0.3723, 0.3782], ["Ge", 0.8761, 0.1184, 0.3947], ["Ge", 0.6101, 0.8801, 0.3876], ["Ge", 0.8788, 0.6287, 0.3878], ["Ge", 0.9917, 0.2422, 0.3449], ["Ge", 0.2481, 0.0028, 0.3467], ["Ge", 0.0045, 0.7575, 0.347], ["Ge", 0.2485, 0.5009, 0.3441], ["Ge", 0.4959, 0.2459, 0.3436], ["Ge", 0.7506, 0.999, 0.3473], ["Ge", 0.4958, 0.7494, 0.3438], ["Ge", 0.7606, 0.5054, 0.3418], ["Ge", 0.125, 0.125, 0.3011], ["Ge", 0.375, 0.375, 0.3011], ["Ge", 0.125, 0.625, 0.3011], ["Ge", 0.375, 0.875, 0.3011], ["Ge", 0.625, 0.125, 0.3011], ["Ge", 0.875, 0.375, 0.3011], ["Ge", 0.625, 0.625, 0.3011], ["Ge", 0.875, 0.875, 0.3011], ["Ge", 0.0, 0.0, 0.258], ["Ge", 0.25, 0.25, 0.258], ["Ge", 0.0, 0.5, 0.258], ["Ge", 0.25, 0.75, 0.258], ["Ge", 0.5, 0.0, 0.258], ["Ge", 0.75, 0.25, 0.258], ["Ge", 0.5, 0.5, 0.258], ["Ge", 0.75, 0.75, 0.258], ["Ge", 0.125, 0.375, 0.215], ["Ge", 0.375, 0.125, 0.215], ["Ge", 0.125, 0.875, 0.215], ["Ge", 0.375, 0.625, 0.215], ["Ge", 0.625, 0.375, 0.215], ["Ge", 0.875, 0.125, 0.215], ["Ge", 0.625, 0.875, 0.215], ["Ge", 0.875, 0.625, 0.215], ["Ge", 0.0, 0.25, 0.172], ["Ge", 0.25, 0.0, 0.172], ["Ge", 0.0, 0.75, 0.172], ["Ge", 0.25, 0.5, 0.172], ["Ge", 0.5, 0.25, 0.172], ["Ge", 0.75, 0.0, 0.172], ["Ge", 0.5, 0.75, 0.172], ["Ge", 0.75, 0.5, 0.172], ["Ge", 0.125, 0.125, 0.129], ["Ge", 0.375, 0.375, 0.129], ["Ge", 0.125, 0.625, 0.129], ["Ge", 0.375, 0.875, 0.129], ["Ge", 0.625, 0.125, 0.129], ["Ge", 0.875, 0.375, 0.129], ["Ge", 0.625, 0.625, 0.129], ["Ge", 0.875, 0.875, 0.129], ["Ge", 0.0044, 0.9933, 0.0853], ["Ge", 0.245, 0.256, 0.0862], ["Ge", 0.9986, 0.5026, 0.084], ["Ge", 0.2472, 0.7555, 0.0845], ["Ge", 0.5029, 0.9953, 0.0851], ["Ge", 0.7502, 0.2527, 0.0867], ["Ge", 0.5026, 0.497, 0.0883], ["Ge", 0.7551, 0.7528, 0.0832], ["Ge", 0.1218, 0.3773, 0.04], ["Ge", 0.3701, 0.1253, 0.0476], ["Ge", 0.1156, 0.8664, 0.0367], ["Ge", 0.3803, 0.6224, 0.048], ["Ge", 0.6279, 0.381, 0.0446], ["Ge", 0.8765, 0.1246, 0.047], ["Ge", 0.6326, 0.8786, 0.0385], ["Ge", 0.8874, 0.6344, 0.038], ["Ge", 0.005, 0.2328, 0.001], ["Ge", 0.2285, 0.0285, 0.0021], ["Ge", 0.0375, 0.7118, 0.9826], ["Ge", 0.2545, 0.5089, 0.0018], ["Ge", 0.5152, 0.2303, 0.0079], ["Ge", 0.7414, 0.0347, 0.9984], ["Ge", 0.5137, 0.7301, 0.0023], ["Ge", 0.729, 0.5283, 0.0025], ["O", 0.12, 0.5267, 0.5582], ["O", 0.6317, 0.8754, 0.7405], ["O", 0.7699, 0.5601, 0.8832], ["O", 0.858, 0.8718, 0.5575], ["O", 0.9722, 0.8308, 0.6264], ["O", 0.5647, 0.3812, 0.8397], ["Ta", 0.0221, 0.2681, 0.7469], ["Ta", 0.816, 0.0874, 0.812], ["O", 0.0284, 0.0168, 0.495], ["Ta", 0.8235, 0.7766, 0.6049], ["N", 0.6425, 0.7486, 0.8958], ["N", 0.7623, 0.4694, 0.9531], ["O", 0.6651, 0.8632, 0.823], ["O", 0.3256, 0.4928, 0.6192], ["O", 0.29, 0.0273, 0.9524], ["O", 0.3679, 0.2092, 0.8032], ["O", 0.305, 0.7977, 0.8993], ["N", 0.149, 0.1717, 0.4583], ["O", 0.2462, 0.7227, 0.8145], ["O", 0.4671, 0.0186, 0.7795], ["O", 0.6248, 0.6138, 0.8236], ["O", 0.4695, 0.214, 0.8821], ["O", 0.4418, 0.8524, 0.8443], ["Ta", 0.9877, 0.2684, 0.6571], ["O", 0.8501, 0.3596, 0.6315], ["O", 0.3327, 0.0863, 0.7141], ["Ta", 0.5293, 0.2383, 0.8165], ["N", 0.9071, 0.2194, 0.7956], ["O", 0.3219, 0.4469, 0.8693], ["Ta", 0.7758, 0.4763, 0.6038], ["O", 0.2496, 0.0822, 0.5433], ["O", 0.6124, 0.4682, 0.6157], ["O", 0.8069, 0.4398, 0.5492], ["O", 0.0536, 0.4153, 0.9295], ["O", 0.537, 0.5173, 0.5239], ["O", 0.6093, 0.5659, 0.7444], ["O", 0.9105, 0.2623, 0.9589], ["Ta", 0.6045, 0.1329, 0.5088], ["O", 0.8277, 0.0356, 0.9528], ["N", 0.6133, 0.123, 0.9834], ["Ta", 0.0226, 0.7093, 0.8917], ["Ta", 0.2952, 0.0893, 0.771], ["N", 0.6189, 0.6288, 0.9786], ["Ta", 0.4258, 0.4004, 0.5024], ["O", 0.0175, 0.411, 0.7715], ["O", 0.2052, 0.6547, 0.476], ["O", 0.3727, 0.0482, 0.6233], ["Ta", 0.6261, 0.4705, 0.7911], ["O", 0.6555, 0.1258, 0.8201], ["Ta", 0.1703, 0.5093, 0.5017], ["O", 0.1884, 0.9496, 0.6508], ["O", 0.0988, 0.8308, 0.8609], ["Ta", 0.2537, 0.8696, 0.8451], ["O", 0.437, 0.4798, 0.7824], ["Ta", 0.7348, 0.84, 0.5205], ["N", 0.4686, 0.6771, 0.5962], ["Ta", 0.2134, 0.4104, 0.5866], ["N", 0.7189, 0.693, 0.5604], ["Ta", 0.6423, 0.8091, 0.6844], ["N", 0.2745, 0.398, 0.4688], ["Ta", 0.7366, 0.7219, 0.844], ["O", 0.9763, 0.9369, 0.7083], ["O", 0.71, 0.005, 0.5143], ["O", 0.1225, 0.1391, 0.9814], ["Ta", 0.1543, 0.4237, 0.8832], ["O", 0.553, 0.4306, 0.9152], ["O", 0.8548, 0.9656, 0.7764], ["O", 0.7903, 0.448, 0.8024], ["O", 0.336, 0.278, 0.5925], ["N", 0.7186, 0.8595, 0.6363], ["Ta", 0.8711, 0.1564, 0.9134], ["O", 0.0558, 0.7631, 0.754], ["Ta", 0.4347, 0.5826, 0.7411], ["Ta", 0.1162, 0.157, 0.5154], ["O", 0.8804, 0.7616, 0.8718], ["N", 0.3322, 0.4833, 0.9528], ["O", 0.5251, 0.068, 0.4662], ["Ta", 0.5563, 0.6675, 0.5485], ["O", 0.095, 0.337, 0.8411], ["O", 0.5288, 0.9732, 0.9154], ["Ta", 0.8909, 0.459, 0.9155], ["O", 0.4402, 0.7487, 0.7641], ["O", 0.5724, 0.6686, 0.6705], ["O", 0.5648, 0.8086, 0.5169], ["N", 0.2455, 0.9371, 0.7896], ["Ta", 0.8963, 0.8192, 0.7498], ["O", 0.2503, 0.032, 0.8691], ["Ta", 0.3436, 0.9642, 0.6764], ["O", 0.9568, 0.6182, 0.939], ["Ta", 0.0265, 0.9608, 0.656], ["O", 0.6983, 0.1718, 0.9049], ["O", 0.4601, 0.634, 0.9073], ["O", 0.7927, 0.7876, 0.4708], ["O", 0.4551, 0.2467, 0.5188], ["O", 0.8025, 0.7634, 0.708], ["O", 0.5059, 0.4092, 0.453], ["Ta", 0.8695, 0.3546, 0.5032], ["O", 0.1466, 0.1628, 0.766], ["Ta", 0.4897, 0.8136, 0.9], ["O", 0.282, 0.8488, 0.7115], ["O", 0.166, 0.3044, 0.5384], ["O", 0.8363, 0.7302, 0.793], ["Ta", 0.4761, 0.5556, 0.6354], ["N", 0.1894, 0.649, 0.981], ["O", 0.496, 0.9013, 0.6758], ["O", 0.4256, 0.5108, 0.6899], ["Ta", 0.1953, 0.1173, 0.9144], ["O", 0.4505, 0.249, 0.9575], ["N", 0.3591, 0.8698, 0.4584], ["Ta", 0.299, 0.652, 0.933], ["O", 0.0935, 0.3587, 0.6206], ["N", 0.9864, 0.1149, 0.6384], ["O", 0.176, 0.6071, 0.8951], ["Ta", 0.9258, 0.3733, 0.8261], ["Ta", 0.2215, 0.7666, 0.7596], ["O", 0.4239, 0.7821, 0.9608], ["O", 0.843, 0.6104, 0.6249], ["O", 0.1105, 0.2843, 0.6968], ["Ta", 0.3967, 0.3672, 0.9119], ["Ta", 0.5552, 0.1327, 0.9249], ["N", 0.2365, 0.2767, 0.91], ["O", 0.8974, 0.2576, 0.7078], ["O", 0.5408, 0.0979, 0.5623], ["O", 0.6284, 0.6204, 0.4446], ["N", 0.8716, 0.3157, 0.879], ["N", 0.7158, 0.253, 0.4889], ["O", 0.8609, 0.0528, 0.8634], ["O", 0.0564, 0.8064, 0.9384], ["O", 0.3182, 0.4828, 0.5376], ["O", 0.0331, 0.1121, 0.9067], ["Ta", 0.3796, 0.1316, 0.5757], ["O", 0.9567, 0.2303, 0.522], ["O", 0.5933, 0.3054, 0.7699], ["N", 0.8566, 0.3707, 0.4428], ["Ta", 0.6341, 0.5746, 0.9201], ["Ta", 0.534, 0.873, 0.7862], ["O", 0.2653, 0.6201, 0.739], ["O", 0.9905, 0.5265, 0.8641], ["N", 0.0074, 0.4705, 0.4858]]}, "structure_after_r2scan": {"lattice_angstrom": [[11.361, 0.0, 0.0], [0.0, 11.361, 0.0], [0.0, 0.0, 33.019]], "sites_fractional": [["Ge", 0.0465, 0.0383, 0.4392], ["Ge", 0.2394, 0.279, 0.4294], ["Ge", 0.9698, 0.4728, 0.4289], ["Ge", 0.2704, 0.7579, 0.4366], ["Ge", 0.4491, 0.9676, 0.429], ["Ge", 0.7455, 0.2621, 0.43], ["Ge", 0.5325, 0.5187, 0.4163], ["Ge", 0.723, 0.7296, 0.4248], ["Ge", 0.1121, 0.3788, 0.3831], ["Ge", 0.3677, 0.1355, 0.39], ["Ge", 0.131, 0.8758, 0.3943], ["Ge", 0.3681, 0.6258, 0.3876], ["Ge", 0.6311, 0.3694, 0.3787], ["Ge", 0.8757, 0.119, 0.3947], ["Ge", 0.6112, 0.8793, 0.3878], ["Ge", 0.8786, 0.6296, 0.388], ["Ge", 0.9913, 0.2423, 0.3445], ["Ge", 0.2479, 0.0029, 0.346], ["Ge", 0.0039, 0.7575, 0.3461], ["Ge", 0.2476, 0.5005, 0.3435], ["Ge", 0.4949, 0.2449, 0.3427], ["Ge", 0.7507, 0.9985, 0.3466], ["Ge", 0.4962, 0.7479, 0.3437], ["Ge", 0.7593, 0.5036, 0.3422], ["Ge", 0.125, 0.125, 0.3011], ["Ge", 0.375, 0.375, 0.3011], ["Ge", 0.125, 0.625, 0.3011], ["Ge", 0.375, 0.875, 0.3011], ["Ge", 0.625, 0.125, 0.3011], ["Ge", 0.875, 0.375, 0.3011], ["Ge", 0.625, 0.625, 0.3011], ["Ge", 0.875, 0.875, 0.3011], ["Ge", 0.0, 0.0, 0.258], ["Ge", 0.25, 0.25, 0.258], ["Ge", 0.0, 0.5, 0.258], ["Ge", 0.25, 0.75, 0.258], ["Ge", 0.5, 0.0, 0.258], ["Ge", 0.75, 0.25, 0.258], ["Ge", 0.5, 0.5, 0.258], ["Ge", 0.75, 0.75, 0.258], ["Ge", 0.125, 0.375, 0.215], ["Ge", 0.375, 0.125, 0.215], ["Ge", 0.125, 0.875, 0.215], ["Ge", 0.375, 0.625, 0.215], ["Ge", 0.625, 0.375, 0.215], ["Ge", 0.875, 0.125, 0.215], ["Ge", 0.625, 0.875, 0.215], ["Ge", 0.875, 0.625, 0.215], ["Ge", 0.0, 0.25, 0.172], ["Ge", 0.25, 0.0, 0.172], ["Ge", 0.0, 0.75, 0.172], ["Ge", 0.25, 0.5, 0.172], ["Ge", 0.5, 0.25, 0.172], ["Ge", 0.75, 0.0, 0.172], ["Ge", 0.5, 0.75, 0.172], ["Ge", 0.75, 0.5, 0.172], ["Ge", 0.125, 0.125, 0.129], ["Ge", 0.375, 0.375, 0.129], ["Ge", 0.125, 0.625, 0.129], ["Ge", 0.375, 0.875, 0.129], ["Ge", 0.625, 0.125, 0.129], ["Ge", 0.875, 0.375, 0.129], ["Ge", 0.625, 0.625, 0.129], ["Ge", 0.875, 0.875, 0.129], ["Ge", 0.0061, 0.9902, 0.0853], ["Ge", 0.2454, 0.2545, 0.0863], ["Ge", 0.9996, 0.5016, 0.0842], ["Ge", 0.2487, 0.7511, 0.0839], ["Ge", 0.5023, 0.9976, 0.0851], ["Ge", 0.7505, 0.2517, 0.0868], ["Ge", 0.5029, 0.4965, 0.0884], ["Ge", 0.755, 0.7523, 0.0835], ["Ge", 0.1215, 0.3735, 0.0395], ["Ge", 0.3714, 0.1287, 0.0461], ["Ge", 0.1192, 0.8647, 0.0354], ["Ge", 0.3769, 0.6137, 0.0461], ["Ge", 0.6265, 0.3792, 0.044], ["Ge", 0.876, 0.1202, 0.0477], ["Ge", 0.6282, 0.8755, 0.0388], ["Ge", 0.8863, 0.6319, 0.0387], ["Ge", 0.0066, 0.2256, 0.0023], ["Ge", 0.2331, 0.0272, 0.0016], ["Ge", 0.0389, 0.7066, 0.9837], ["Ge", 0.2575, 0.4948, 0.9984], ["Ge", 0.5117, 0.2352, 0.0048], ["Ge", 0.7374, 0.0323, 0.0004], ["Ge", 0.5093, 0.7267, 0.0027], ["Ge", 0.7282, 0.5268, 0.0037], ["O", 0.1172, 0.5198, 0.5579], ["O", 0.6229, 0.9127, 0.7397], ["O", 0.7685, 0.5539, 0.8852], ["O", 0.8405, 0.8572, 0.5613], ["O", 0.9652, 0.8245, 0.6273], ["O", 0.5153, 0.3541, 0.8437], ["Ta", 0.999, 0.2558, 0.7451], ["Ta", 0.8088, 0.0651, 0.8156], ["O", 0.0304, 0.0096, 0.4931], ["Ta", 0.8157, 0.7626, 0.6094], ["N", 0.6399, 0.7422, 0.8946], ["N", 0.7614, 0.4658, 0.9545], ["O", 0.6659, 0.847, 0.8206], ["O", 0.318, 0.4832, 0.621], ["O", 0.2939, 0.0268, 0.9515], ["O", 0.338, 0.2089, 0.8033], ["O", 0.3053, 0.7867, 0.897], ["N", 0.1481, 0.1677, 0.4567], ["O", 0.2526, 0.719, 0.8111], ["O", 0.4568, 0.0358, 0.7866], ["O", 0.6165, 0.5919, 0.8293], ["O", 0.4612, 0.18, 0.88], ["O", 0.4415, 0.8586, 0.8446], ["Ta", 0.9696, 0.2624, 0.6551], ["O", 0.8395, 0.3572, 0.6288], ["O", 0.3302, 0.0913, 0.7147], ["Ta", 0.5039, 0.1992, 0.8164], ["N", 0.8955, 0.2007, 0.7978], ["O", 0.3164, 0.4504, 0.8667], ["Ta", 0.7666, 0.4804, 0.6025], ["O", 0.2532, 0.0775, 0.5411], ["O", 0.6059, 0.4687, 0.6197], ["O", 0.8058, 0.4331, 0.5487], ["O", 0.0548, 0.4081, 0.9317], ["O", 0.5323, 0.5019, 0.5308], ["O", 0.6183, 0.5362, 0.7485], ["O", 0.9084, 0.2546, 0.9613], ["Ta", 0.6048, 0.1267, 0.5069], ["O", 0.823, 0.0306, 0.9547], ["N", 0.6093, 0.1198, 0.9846], ["Ta", 0.0173, 0.703, 0.8929], ["Ta", 0.2762, 0.0871, 0.7701], ["N", 0.6183, 0.6276, 0.9795], ["Ta", 0.4237, 0.3928, 0.503], ["O", 0.9916, 0.3961, 0.7714], ["O", 0.2043, 0.653, 0.4743], ["O", 0.3664, 0.0522, 0.6225], ["Ta", 0.603, 0.4519, 0.797], ["O", 0.6481, 0.0999, 0.8212], ["Ta", 0.1708, 0.5085, 0.5005], ["O", 0.1768, 0.9585, 0.6514], ["O", 0.0968, 0.8165, 0.8591], ["Ta", 0.2504, 0.862, 0.845], ["O", 0.4306, 0.4899, 0.7835], ["Ta", 0.725, 0.8293, 0.5217], ["N", 0.4638, 0.6722, 0.6029], ["Ta", 0.207, 0.4016, 0.5857], ["N", 0.7148, 0.6664, 0.5671], ["Ta", 0.6227, 0.8119, 0.6898], ["N", 0.2738, 0.3935, 0.4685], ["Ta", 0.7348, 0.7032, 0.8458], ["O", 0.9643, 0.9242, 0.709], ["O", 0.7042, 0.9897, 0.5116], ["O", 0.1243, 0.1351, 0.9807], ["Ta", 0.1527, 0.4233, 0.8851], ["O", 0.5509, 0.4278, 0.9162], ["O", 0.8612, 0.9448, 0.781], ["O", 0.7672, 0.4195, 0.8099], ["O", 0.3416, 0.2785, 0.5879], ["N", 0.7052, 0.8384, 0.641], ["Ta", 0.8682, 0.1513, 0.9155], ["O", 0.0516, 0.7448, 0.7524], ["Ta", 0.4493, 0.5823, 0.7388], ["Ta", 0.1165, 0.1487, 0.5133], ["O", 0.8743, 0.7569, 0.873], ["N", 0.3265, 0.4747, 0.9466], ["O", 0.5311, 0.0659, 0.4628], ["Ta", 0.551, 0.6519, 0.5553], ["O", 0.0842, 0.3446, 0.8422], ["O", 0.5359, 0.9576, 0.9198], ["Ta", 0.8913, 0.4552, 0.9178], ["O", 0.4694, 0.751, 0.764], ["O", 0.5374, 0.6685, 0.6836], ["O", 0.5598, 0.7903, 0.5224], ["N", 0.2388, 0.9312, 0.7886], ["Ta", 0.8912, 0.8028, 0.7524], ["O", 0.2402, 0.0211, 0.869], ["Ta", 0.3339, 0.9718, 0.6756], ["O", 0.9554, 0.6136, 0.9425], ["Ta", 0.0146, 0.9552, 0.6574], ["O", 0.6944, 0.1662, 0.9058], ["O", 0.4618, 0.6315, 0.9087], ["O", 0.7863, 0.7742, 0.4733], ["O", 0.4553, 0.2359, 0.5157], ["O", 0.7773, 0.7586, 0.7149], ["O", 0.5087, 0.4157, 0.456], ["Ta", 0.8714, 0.3509, 0.5033], ["O", 0.1239, 0.1471, 0.7625], ["Ta", 0.485, 0.808, 0.8999], ["O", 0.2748, 0.857, 0.7114], ["O", 0.1649, 0.2955, 0.5381], ["O", 0.8358, 0.7081, 0.7947], ["Ta", 0.4642, 0.5447, 0.64], ["N", 0.1889, 0.6398, 0.9816], ["O", 0.4851, 0.9061, 0.6749], ["O", 0.4269, 0.4825, 0.6937], ["Ta", 0.1942, 0.1148, 0.914], ["O", 0.4541, 0.2472, 0.9527], ["N", 0.3623, 0.8688, 0.4581], ["Ta", 0.2959, 0.6424, 0.9339], ["O", 0.0883, 0.3418, 0.6187], ["N", 0.9662, 0.107, 0.6385], ["O", 0.1721, 0.6042, 0.8958], ["Ta", 0.9125, 0.3508, 0.8267], ["Ta", 0.2157, 0.7661, 0.7578], ["O", 0.418, 0.7768, 0.9611], ["O", 0.8476, 0.6003, 0.6286], ["O", 0.0893, 0.2814, 0.6963], ["Ta", 0.41, 0.3521, 0.8983], ["Ta", 0.5548, 0.1193, 0.9267], ["N", 0.2429, 0.271, 0.9051], ["O", 0.8768, 0.2454, 0.706], ["O", 0.5423, 0.0903, 0.5607], ["O", 0.6238, 0.6206, 0.4429], ["N", 0.8698, 0.3083, 0.8824], ["N", 0.7194, 0.2433, 0.4879], ["O", 0.8569, 0.0405, 0.8671], ["O", 0.055, 0.801, 0.9391], ["O", 0.3135, 0.4799, 0.5368], ["O", 0.0317, 0.1132, 0.9073], ["Ta", 0.3811, 0.1285, 0.5735], ["O", 0.9576, 0.2232, 0.5197], ["O", 0.5745, 0.2856, 0.7758], ["N", 0.8473, 0.3785, 0.4439], ["Ta", 0.6307, 0.5718, 0.9217], ["Ta", 0.5363, 0.8843, 0.7876], ["O", 0.2851, 0.6344, 0.7338], ["O", 0.9864, 0.5315, 0.8696], ["N", 0.0101, 0.4629, 0.4849]]}, "definitions": "The barrier for holes is the channel's valence edge less the insulator's, and that for electrons is the insulator's conduction edge less the channel's. By our own rule, the glass's valence edge passes over one filled level for every 20 anions, which in oxides usually puts it 0.2 to 0.7 eV under the highest, and with nitrogen can put it further. Its conduction edge passes over up to as many empty levels that are spread over fewer than ten atoms.", "run_times": ["r²SCAN and HSE06 on the channel's crystal in our DFT code (8 atoms): 44 s on 16 vCPUs (Intel Xeon).", "melt, quench and vibrations of the glass with PET-MAD, 6 runs (98 atoms): 875 to 1,927 s each on 4 vCPUs (AMD EPYC, Intel Xeon).", "r²SCAN relaxation of the glass in our DFT code, 6 runs (98 atoms): 231 to 606 s each on 16 vCPUs (AMD EPYC, Intel Xeon).", "levels of the glass in our DFT code, once with HSE06 and twice with dielectric-dependent PBE0, 6 runs (98 atoms): 158 to 317 s each on 16 vCPUs (AMD EPYC).", "melt and quench of the insulator on the channel with PET-MAD, 10 runs (227 atoms): 676 to 1,811 s each on 16 vCPUs (AMD EPYC, Intel Xeon).", "r²SCAN relaxation of the stack in our DFT code, 10 runs (227 atoms): 217 to 669 s each on 16 vCPUs (AMD EPYC, Intel Xeon)."]}